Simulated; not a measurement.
{"formula": "BaNi2Si2", "space_group": "P4/nmm", "property": "relaxed structure and formation energy", "method": {"name": "r²SCAN", "program": "dft", "known_error": "On alloys and other crystals with few anions or none in our tests, it missed measured formation enthalpies by 0.05 eV per atom and volumes by 1.5% on average. Its competing phases and elements may have used any of our builds. Put on one zero, their energies agreed within 0.13 meV per atom in nine of ten, but about one magnetic run in fifty ended in another state."}, "notes": ["The hull is built from a list of measured and predicted phases of these elements, in the same method. Most of those were relaxed by a learned potential and then loosely by DFT, which in a few left the potential's cell as it was.", "In our tests the cohesive energies of 22 transition metals missed by 0.4 eV per atom on average, and a compound carries its elements' errors in proportion.", "The states at the Fermi level are averaged over about 0.1 eV.", "A label such as Ni1 counts that element's sites, in the structure's order.", "The formation energy is relative to bcc Ba, ferromagnetic fcc Ni and diamond Si."], "caution": "Some of these results are doubtful; see the notes after them.", "values": {"formation_energy_eV_per_atom": -0.45, "energy_above_hull_meV_per_atom": 144, "cohesive_energy_eV_per_atom": 4.59, "band_gap_eV": 0.0, "states_at_fermi_level_per_eV_per_atom": 0.47, "unenhanced_sommerfeld_coefficient_mJ_per_K2_per_mol_of_atoms": 1.1, "density_g_per_cm3": 5.38, "volume_Å3_per_atom": 19.2, "magnetic_order": "none", "dimensions_of_bonding": 3, "is_polar": false, "nearest_neighbours_Å": {"Ni–Si": 2.27, "Ba–Ni": 3.42}, "neighbours": {"Ba": "9 Ni (4 at 3.42, 4 at 3.57 and 1 at 3.92 Å), 9 Si (4 at 3.46, 4 at 3.53 and 1 at 3.95 Å) and 4 Ba at 4.06 Å", "Ni1": "4 Si at 2.27 Å, 4 Ni at 2.87 Å and 4 Ba at 3.57 Å", "Ni2": "4 Si at 2.28 Å and 4 Ba at 3.42 Å", "Si1": "4 Ni at 2.28 Å, 4 Si at 2.87 Å and 4 Ba at 3.53 Å", "Si2": "4 Ni at 2.27 Å and 4 Ba at 3.46 Å [1 more Ba at 3.95 Å]"}, "lowest_mixture_of_other_formulas": [{"formula": "Ba2Ni5Si4", "space_group": "C2/m", "share_of_atoms": 0.733, "formation_energy_eV_per_atom": -0.554, "structure_is_by_analogy": true}, {"formula": "BaNiSi2", "space_group": "Pmmn", "share_of_atoms": 0.267, "formation_energy_eV_per_atom": -0.57, "structure_is_from": "Alexandria"}], "energy_above_that_mixture_meV_per_atom": 108}, "measured": ["Measured on BaSi2Ni2 (Cmcm): volume 19.70 Å³/atom (diffraction)."], "structure": {"origin_choice": 2, "cell": {"a": 4.059, "c": 11.651}, "sites": [["Ba", "2c", 0.25, 0.25, 0.2522], ["Ni", "2a", 0.75, 0.25, 0], ["Ni", "2c", 0.25, 0.25, 0.5889], ["Si", "2b", 0.75, 0.25, 0.5], ["Si", "2c", 0.25, 0.25, 0.9132]], "relaxed_in": "r²SCAN", "before_relaxation": {"source": "a guess, made by putting other elements into a known structure and scaling its cell", "space_group": "P4/nmm", "origin_choice": 2, "cell": {"a": 4.264, "c": 9.778}, "sites": [["Ba", "2c", 0.25, 0.25, 0.2427], ["Ni", "2a", 0.75, 0.25, 0], ["Ni", "2c", 0.25, 0.25, 0.6295], ["Si", "2b", 0.75, 0.25, 0.5], ["Si", "2c", 0.25, 0.25, 0.8812]]}}, "notes_on_the_results": {"notes": ["DFT reaches this structure both by itself and after a learned potential has taken the relaxation's first steps. No distortion of lower symmetry was looked for, except any that an order of spins or orbitals brings, so the crystal may be unstable against one.", "The crystal's relaxation moved far from the starting structure.", "The crystal lies 144 meV per atom above another structure of this formula, a measured one (COD 7221340) in space group Cmcm. That structure has a formation energy of −0.594 eV per atom and 19.7 Å³ per atom, and is listed with 10 atoms in its primitive cell. On its own mesh of k-points, that structure's gap is zero in r²SCAN.", "No lower state came from starting with parallel spins."]}, "run_times": {"relaxation_and_ground_state": ["The learned potential PET-OMat, first guess at the structure, which DFT may not use (10 atoms): 9 s on 4 vCPUs (AMD EPYC).", "r²SCAN single point, 6 runs (10 atoms): from 12 s (243 k-points, light settings) to 20 s (432 k-points) on 4 vCPUs (Intel Xeon), summing to 1.7 min.", "r²SCAN relaxation, 2 runs (10 atoms): 13 s (100 k-points, 2 steps) and 21 s (196 k-points, 5 steps) on 4 vCPUs (Intel Xeon).", "r²SCAN relaxation, 3 runs (10 atoms): from 9 s (100 k-points, spin-polarised, 8 steps) to 17 s (432 k-points, 5 steps) on 16 vCPUs, summing to 42 s.", "r²SCAN single point with band energies (10 atoms, 256 k-points, bands at 115 k-points): 9 s on 16 vCPUs (AMD EPYC).", "Together these used 23 vCPU-minutes."]}}